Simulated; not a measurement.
{"formula": "SrPt2In7", "space_group": "I4/mmm", "property": "orbital make-up of the electronic states", "method": {"name": "r²SCAN, with Löwdin's projections of the states", "program": "our DFT code", "known_error": "In our tests on 61 crystals, our DFT code and VASP agreed within 0.05 eV on a centre and 1 point on a share nine times in ten, but another choice of orbitals often changes a share by 10 to 60% of itself, and typically moves a centre by 0.1 eV, or by 0.3 for an early metal's d and 0.7 for a metal's p."}, "notes": ["Our DFT code projects the states on free atoms' orbitals, made orthogonal by Löwdin's method, and our own script averages over energy, so counts and shares are approximate.", "A shell's centre is the mean energy of the middle 80% of its filled states, over all its element's atoms, and its marks are the means around their 10% and 90% points. Its count includes its share of the bonds, so a formally empty shell has one too.", "Energies are from the Fermi level, and states are counted down to −12 eV, or −17 for In 5s and In 5p. A shell may have gaps between its marks, so its centre is a mean and needn't be a level. Weight in a distant band can pull a mark far out, and the centre too.", "Densities of states are of both spins, and are converged to about 5%, except beside narrow peaks and in dips. Those at the Fermi level are averaged over about 0.1 eV, so beside a steep edge they take in its tail.", "The rest of the states lies in shells that aren't named, such as most elements' outer s, or in no orbital, as between the atoms. Most metals' empty p shells aren't projected on, so their neighbours' counts and shares take in part of that weight.", "The empty d shell of Sr is projected on for the shares, and not for the counts.", "The d shell of Sr is wide enough to take in part of the neighbours' states, so its weight at the Fermi level can be too high.", "These states are calculated without spin–orbit coupling, which would split In 5p and Pt 5d."], "structure": {"cell": {"a": 4.599, "c": 23.272}, "sites": [["Sr", "2a", 0, 0, 0], ["Pt", "4e", 0, 0, 0.3166], ["In", "2b", 0, 0, 0.5], ["In", "4d", 0, 0.5, 0.25], ["In", "8g", 0, 0.5, 0.1133]], "relaxed_in": "r²SCAN", "starting_structure": "a calculated one from the Alexandria database"}, "values": {"filled_shells": {"Pt 5d": {"electrons_per_atom": 9.1, "centre_eV": -3.33, "lower_mark_eV": -4.9, "upper_mark_eV": -2.0}, "In 5s": {"electrons_per_atom": 1.2, "centre_eV": -5.2, "lower_mark_eV": -8.1, "upper_mark_eV": -1.4}, "In 5p": {"electrons_per_atom": 1.9, "centre_eV": -2.95, "lower_mark_eV": -7.0, "upper_mark_eV": -0.4}}, "states_at_the_fermi_level_per_eV_per_atom": 0.48, "mean_states_per_eV_per_atom_in_ranges_from_the_fermi_level": {"−1.5 to 0 eV": 0.49, "−0.3 to 0 eV": 0.5, "0 to 0.3 eV": 0.42, "0 to 1.5 eV": 0.36}, "shares_at_the_fermi_level_percent": {"In 5p": 63, "Sr 4d": 13, "Pt 5d": 10, "In 5s": 9, "the rest": 5}, "states_at_the_fermi_level_per_eV_per_atom_of_its_element": {"Sr 4d": 0.64, "Pt 5d": 0.23, "In 5s": 0.065, "In 5p": 0.43}}, "ground_state": {"method": "r²SCAN", "program": "our DFT code", "energy_above_hull_meV_per_atom": 102, "magnetic_order": "none"}, "notes_on_the_results": {"notes": ["Within 1.5 eV of the Fermi level the density of states, per eV and atom and averaged over about 0.1 eV, is highest (0.54) at −0.65 eV. Within 1.5 eV of the Fermi level it is lowest (0.27) at +1.40 eV."]}, "run_times": {"this_property": ["Our DFT code, r²SCAN single point with density of states, 2 runs (10 atoms, 8×8×8 k-mesh, 15×15×15 k-mesh for the density of states): 26 to 62 s each on 16 vCPUs.", "Of these, the runs added for the analysis of the shells (methods run: r²SCAN) used 17 vCPU-minutes.", "Of these, the runs added for the analysis of the Fermi level (methods run: r²SCAN) used 6.9 vCPU-minutes.", "A calculation may also rest on runs that weren't added for it."]}}